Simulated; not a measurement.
{"film": "amorphous In–Ga–Zn oxide (In:Ga:Zn = 4:2:3)", "defect": "one H in an oxygen vacancy", "series": "Single H atoms in oxygen vacancies in amorphous In–Ga–Zn oxide (In:Ga:Zn = 4:2:3), from site to site", "method": "Plane-wave PAW DFT in our DFT code, at the one k-point (¼, ¼, ¼) and at the film's own fixed lattice. r²SCAN found the structures, with the middle of a smooth cutoff at 330 eV in the searches and then at 540 eV. HSE06, DD-PBE0 and HISS are single points at those structures, at 510 eV. DD-PBE0 has 1/ε∞ = 0.267 of exact exchange, by the film's calculated ε∞, and HISS is a double range-separated hybrid. An even number of electrons was relaxed without spin, and then tested for a lower magnetic state in r²SCAN, but in the hybrids only at saddles with a narrow gap. \"HSE06, relaxed\" is no single point, but has each structure converged again in HSE06. At each charge DFT relaxed starting structures about the site, and for a full shell that stayed there a learned potential proposed more. The lowest form at the site was taken, which needn't be the lowest in the cell. Where hops were searched, it then settled, step by step, into any lower minimum that it reaches with its electrons kept, either over less than 0.2 eV or, if that minimum is no hop away, by a way no higher than its lowest hop. Values are for the settled form unless they say otherwise. Only forms with the H on metal were searched, and a hydroxyl beside trapped electrons may lie lower. Further electrons count as the defect's if a metal within 4.2 Å of the H has a good share of them, so their trap may be a new bond beside it. Some starts at −1 moved metals or an O by 1 to 3 Å to make room for one, and how fast such a form arises is unknown. The learned potential followed up only the first round of those starts, and only where that gave a new or lower form. A formation energy has the Fermi level at the conduction edge, counts O from ½O₂ and H from ½H₂ at rest, and has Kumagai and Oba's correction for a charge's images. A level (q/q′) is the Fermi level at which those charges tie. Levels are counted from the same method's conduction edge in the perfect cell, with its atoms at rest, so a negative one is in the gap and a positive one in the band. That edge is at Γ, from a 2×2×2 mesh. Electrons that spread over more than a quarter of the atoms are the band's, and give no value. Atoms' shares and charges, lengths and harmonic wavenumbers are r²SCAN's. A free energy adds the ideal gas and three modes for each atom that comes or goes, and no other change in the film's vibrations or edges. To see whether the glass itself had relaxed, each full shell's form was undone, with any missing O put back in the best of up to 25 holes. A form one hop away wasn't, and may include such a gain. It's the end of one of the lowest few hops, and others may end lower. In, Ga and Zn count as bonded to O within 2.65, 2.35 and 2.5 Å, and to H within 2.45, 2.2 and 2.25. A bond to O is broken or made if it passes that by 0.15 Å on both sides. Coordinates are in Å from the O, the vacant site, the H or the middle of two H.", "film's_making": "The film is modelled by 6 cubic, periodic and stoichiometric cells of 168 atoms, with no surface and no hydrogen of their own. A learned potential cooled each from a melt, at 10 K/ps from 1,900 to 700 K, at no pressure. 2 more of this film's cells were dropped for beginning to crystallise. r²SCAN relaxed the cells to zero pressure, though a cube keeps a shear stress of about 1 GPa, and aged them: it put a vacancy (neutral, and +2) or a proton at each O, or a hydride beside each metal atom, relaxed, undid that and relaxed again, and kept any form that was over 0.04 eV lower with no O–O or metal–metal bond. A wider search can still find lower ones. A sputtered or ALD film isn't made so, and its structure may differ.", "known_errors": "At 34 sites r²SCAN's search was repeated with twice the effort and another seed. Of their 60 forms, 49 kept their energy within 0.05 eV. Seven came out lower, by up to 0.4 eV (about 30% of r²SCAN's gap), and four higher, by up to 0.75. Forms in five compositions were relaxed again in cells eight times as large, in r²SCAN at the lower cutoff and with no new search. Some bare vacancies then gave their electrons to the band, and fell by 0.4 to 1.5 eV (30% of r²SCAN's gap or more), so the small cell can hold forms that a film wouldn't. They were all three neutral ones whose filled level lay within 0.3 eV of the conduction edge, three of 13 from there to 0.7, and seven of nine at +1 within 0.6, but none of 13 deeper forms. With electrons kept at the defect, 39 levels moved by 0.05 eV (root mean square; 4% of that gap), and 81 formation energies by 0.06, but 20 others, in which more than five atoms move over 0.5 Å, by 0.18 (15%). At the same structures, 16 r²SCAN levels differed in VASP by 0.04 eV, and 40 formation energies by 0.07 (root mean squares; 3 and 5% of the gap). From each method's conduction edge, 29 levels lay on average 0.57 eV higher in r²SCAN than in the RPA with G₀W₀'s edge, and 0.40 higher in HSE06 (19 and 14% of G₀W₀'s gap). DD-PBE0's and HISS's differed from the RPA's by 2 and 5% of it (root mean squares), though their gaps are 17% wider. Those tests were made before starts that rearrange the film were added at −1. With about twice the starts, that form's energy then stayed within 0.05 eV at 11 of 16 sites, fell at two, by up to 0.7 eV (about half of r²SCAN's gap), and rose at three, by up to 0.5. In cells eight times as large, 20 forms with two electrons trapped beside one H were relaxed again too. Five of the nine whose filled level lay over r²SCAN's conduction edge or within 0.3 eV of it gave them to the band, but none of 11 deeper ones. With their electrons kept, their levels moved by 0.05 eV (root mean square; 3% of r²SCAN's gap). ", "lab_check": "We found no measured thermodynamic level or formation energy of this defect in an amorphous film, so those and their trends with composition are unchecked. In crystalline ZnO, r²SCAN makes H on an O site a shallow donor, as is observed. Five of hydrogen's harmonic wavenumbers in crystalline ZnO and In₂O₃ were 5.3% from measured ones in r²SCAN (root mean square, with the stretches' anharmonicity taken out), which just misses our bar of 5%. This defect's two were 8% low and 5% high. HSE06's gap of amorphous InGaZnO₄ is 21% under measured ones, and DD-PBE0's and HISS's are 8 to 9% over.", "cell": {"atoms": "In32 Ga16 Zn24 O96", "side_Å": 13.03, "film's_density_g/cm³": 6.04}, "site": "cell 6, site 152 (InGaZn2), an O that was chosen at random, apart from its cell's others", "that_O_in_the_perfect_film": {"its_metals_(and_how_many_O_each_has)": "Ga at 1.82 Å (4 O), Zn at 1.97 Å (4 O), Zn at 2.02 Å (5 O), In at 2.26 Å (6 O)", "Bader_charge_e": -1.3, "electron's_potential_energy_over_the_mean_at_O_eV": -0.14, "atoms_within_3.5_Å_xyz": "O 0.00 0.00 0.00; Ga 0.23 -1.33 -1.23; Zn -1.48 1.23 -0.46; Zn -0.13 -1.27 1.56; In 1.37 1.49 1.02; O -0.63 2.47 0.79; O 0.29 0.55 2.67; O -0.62 -2.71 -0.26; O 1.86 -1.55 1.66; O 1.97 -1.59 -1.58; O 2.34 1.74 -0.76; O -0.97 -1.27 -2.62; O -2.98 0.38 -1.17; Zn 2.99 -1.75 0.11"}, "cell's_gap_eV": {"r²SCAN": 1.01, "HSE06": 2.14, "DD-PBE0": 3.0, "HISS": 3.04, "HSE06, relaxed": 2.21}, "calculated_static_permittivity_in_the_correction": 13.1, "charges": [{"charge": "+1", "starting_structures": "28", "hydrogen_is": "H on metal", "hydrogen": [{"nearest_O_Å": 2.591, "its_metals": "Ga at 1.58 Å (3 O), Zn at 1.96 Å (3 O)", "Bader_charge_e": -0.43}], "from_the_chosen_site_Å": 0.28, "film's_change": {"furthest_move": "Zn by 1.14 Å", "move_over_0.5_Å": "1 Zn", "bonds_broken": "1 In–O and 1 Zn–O", "bonds_made": "2 Zn–O"}, "atoms_within_3.5_Å_xyz": "H 0.00 0.00 0.00; Ga 0.27 -1.24 -0.94; Zn -1.40 1.31 -0.42; O -0.43 2.45 0.72; In 1.54 1.69 1.35; O -0.51 -2.77 -0.05; O -0.85 -1.29 -2.40; O 2.00 -1.61 -1.30; O 0.45 0.66 2.80; O 2.39 1.64 -0.49; O -2.79 0.18 -0.93; Zn 0.22 -2.39 1.77; O 1.97 -1.58 1.89; O -1.31 1.87 -2.48", "H's_wavenumbers_cm⁻¹": [1829, 791, 586], "formation_energy_eV": {"r²SCAN": 3.0, "HSE06": 3.04, "DD-PBE0": 3.41, "HISS": 3.56, "HSE06, relaxed": 3.08}, "of_which_the_images'_correction_in_r²SCAN_eV": 0.1, "to_add_for_a_free_energy_eV": {"for its O, against 0.2 bar of O₂": {"100 °C": -0.4}, "for its H, against 0.05 bar of H₂": {"100 °C": 0.31, "250 °C": 0.43}, "note": "Those two gases can't be in equilibrium together. In H₂, water sets a far lower potential for O, which wasn't calculated."}}, {"charge": "0", "starting_structures": "11, of which 7 gave electrons to the conduction band", "hydrogen_is": "H on metal", "hydrogen": [{"nearest_O_Å": 2.655, "its_metals": "Ga at 1.58 Å (3 O), In at 2.35 Å (5 O)", "Bader_charge_e": -0.44}], "trapped_electrons": {"of_the_highest_filled_level": "In with 4 O has 26% (and gains 0.45 e), Zn with 3 O has 14% (and gains 0.19 e)", "closest_of_those_metals": "In–Zn at 3.06 Å, against 3.53 in the perfect film"}, "from_the_chosen_site_Å": 0.19, "film's_change": {"furthest_move": "O by 2.67 Å", "move_over_0.5_Å": "5 O, 2 Zn and 1 In", "bonds_broken": "3 In–O and 3 Zn–O", "bonds_made": "3 In–O and 2 Zn–O"}, "trapped_electrons'_Kohn–Sham_level_eV": {"r²SCAN": -0.34, "HSE06": -0.92, "DD-PBE0": -1.71, "HISS": -1.48, "HSE06, relaxed": -0.93}, "formation_energy_eV": {"r²SCAN": 5.0, "HSE06": 4.99, "DD-PBE0": 5.04, "HISS": 5.44, "HSE06, relaxed": 5.01}}, {"charge": "−1", "starting_structures": "116, of which 72 gave electrons to the conduction band, 3 went to another place or bonding and 4 trapped their charge elsewhere in the film", "hydrogen_is": "H on metal", "hydrogen": [{"nearest_O_Å": 2.701, "its_metals": "Ga at 1.57 Å (3 O), In at 2.37 Å (5 O)", "Bader_charge_e": -0.43}], "trapped_electrons": {"of_the_highest_filled_level": "Zn with 2 O has 19% (and gains 0.57 e), In with 4 O has 16% (and gains 0.60 e)", "closest_of_those_metals": "Zn–In at 2.59 Å, against 3.53 in the perfect film"}, "from_the_chosen_site_Å": 0.22, "film's_change": {"furthest_move": "O by 2.93 Å", "move_over_0.5_Å": "2 O, 2 Zn and 1 In", "bonds_broken": "2 In–O and 3 Zn–O", "bonds_made": "3 In–O and 1 Zn–O"}, "atoms_within_3.5_Å_xyz": "H 0.00 0.00 0.00; Ga 0.11 -1.23 -0.97; In 1.34 1.48 1.28; Zn -0.15 -1.62 1.78; O 0.17 0.19 2.69; O -0.66 -2.66 0.06; O -0.50 2.40 1.30; O 2.22 1.58 -0.57; O 1.80 -1.70 -1.45; O -1.18 -1.30 -2.27; O 1.84 -1.74 1.78; Zn -2.76 1.29 -1.05; Zn 2.91 -1.92 0.18", "H's_wavenumbers_cm⁻¹": [1874, 654, 593], "trapped_electrons'_Kohn–Sham_level_eV": {"r²SCAN": -0.69, "HSE06": -1.36, "DD-PBE0": -2.15, "HISS": -1.94, "HSE06, relaxed": -1.39}, "formation_energy_eV": {"r²SCAN": 4.77, "HSE06": 4.46, "DD-PBE0": 4.12, "HISS": 4.47, "HSE06, relaxed": 4.42}, "of_which_the_images'_correction_in_r²SCAN_eV": 0.12, "to_add_for_a_free_energy_eV": {"for its O, against 0.2 bar of O₂": {"100 °C": -0.4}, "for its H, against 0.05 bar of H₂": {"100 °C": 0.31}, "note": "Those two gases can't be in equilibrium together. In H₂, water sets a far lower potential for O, which wasn't calculated."}}], "level_(+1/−1)_from_the_conduction_edge_eV": {"r²SCAN": 0.89, "HSE06": 0.71, "DD-PBE0": 0.35, "HISS": 0.45, "HSE06, relaxed": 0.67}, "stable_charge_at_the_conduction_edge,_before_any_hop": {"r²SCAN": "+1", "HSE06": "+1", "DD-PBE0": "+1", "HISS": "+1", "HSE06, relaxed": "+1"}, "those_methods_agree_on_it": true, "formation_energy_of_this_site's_vacancy_with_no_H,_before_any_settling_elsewhere,_by_charge_eV": {"+2": {"r²SCAN": 2.91, "HSE06": 3.16, "DD-PBE0": 3.92, "HISS": 4.24, "HSE06, relaxed": 3.28}, "0": {"r²SCAN": 3.79, "HSE06": 3.64, "DD-PBE0": 3.69, "HISS": 4.12, "HSE06, relaxed": 3.62}}, "energy_of_filling_it_from_H₂,_for_each_H,_with_electrons_at_the_conduction_edge_eV": {"from charge 0 to +1": {"r²SCAN": -0.79, "HSE06": -0.6, "DD-PBE0": -0.28, "HISS": -0.56, "HSE06, relaxed": -0.53}, "from charge +2 to +1": {"r²SCAN": 0.09, "HSE06": -0.13, "DD-PBE0": -0.51, "HISS": -0.68, "HSE06, relaxed": -0.2}}, "notes": ["At charge 0, in r²SCAN, the highest filled level lies over the conduction edge or within 0.6 eV of it, so in a larger cell the band may take its electrons.", "At charge −1, the film doesn't go back once the defect is undone, but in r²SCAN stays 1.51 eV over where it began."], "note_on_the_runs": "A run of rough relaxations has up to four, with the time of all and the steps of the longest.", "run_times": ["rough r²SCAN relaxations of a search, in our DFT code, 14 runs (168 atoms): 51 to 446 s each on 8 vCPUs (AMD EPYC, Intel Xeon).", "relaxations with a learned potential, and not DFT, 2 runs (168 atoms): 8 to 9 s each on one shared H100.", "rough r²SCAN relaxations of a search, in our DFT code, 62 runs (168 atoms): 104 to 2,397 s each on 4 vCPUs (AMD EPYC, AMD EPYC 9755, Intel Xeon).", "r²SCAN relaxation and single point, in our DFT code, 6 runs (168 atoms): 218 to 964 s each on 8 vCPUs (AMD EPYC, AMD EPYC 9755).", "single points in HSE06, DD-PBE0, HISS, with the search for lower states, in our DFT code, 3 runs (168 atoms): 45 to 133 s each on one H100.", "HSE06 relaxation and single point, in our DFT code, 4 runs (168 atoms): 25 to 60 s each on one H100.", "single points in HSE06, DD-PBE0, HISS, with the search for lower states, in our DFT code, 2 runs (168 atoms): 53 to 54 s each on one H200.", "HSE06 relaxation and single point, in our DFT code (168 atoms): 23 s on one H200.", "r²SCAN force constants by finite differences, in our DFT code, 3 runs (168 atoms): 232 to 425 s each on 8 vCPUs (AMD EPYC, Intel Xeon).", "the molecule O₂ in each method, in our DFT code (2 atoms): 291 s on 8 vCPUs (AMD EPYC).", "the molecule H₂ in each method, in our DFT code (2 atoms): 179 s on 8 vCPUs (AMD EPYC).", "single points in r²SCAN, HSE06, DD-PBE0, HISS, with the search for lower states, in our DFT code (168 atoms): 136 s on one H200.", "single points in HSE06, with the search for lower states, in our DFT code (168 atoms): 36 s on one H200."]}